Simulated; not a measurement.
{"material": "AlN with Zr on 6.25% of the cation sites and compensating vacancies on 2.08% of the cation sites, as a (0001) film at +2% biaxial strain", "series": ["AlN with 3 X on cation sites and 1 cation vacancy, in a cell of 48 formula units, as a film at +2% strain: the element X changes", "AlN with 3 Zr on cation sites and 1 cation vacancy, in a cell of 48 formula units, as a film: the strain changes"], "method": "Plane-wave PAW DFT in our DFT code, with static nuclei, in a neutral periodic cell of 48 formula units, Al44Zr3N48. Structures were searched with the learned potential PET-MAD, which also proposed the steps, and relaxed on r²SCAN+rVV10's forces at the k-point (¼, ¼, ¼). Values in r²SCAN, PBEsol and LDA are each relaxed again in that functional, on its own lattice, and HSE06's are single points on the r²SCAN+rVV10 structures. Energies, gaps and charges are taken on four k-points that include Γ, after a search for lower electronic states, which also tries spin in the main method, and in the others if the gap is narrow. A gap is between the last filled and the first empty level there, a defect's included. The smooth cutoff is centred at 570 eV, or 510 eV in HSE06. The film is a bulk cell with no surfaces, whose plane is held at this strain from the same composition's stress-free wurtzite phase (positive is tensile). Its height is free. The cations are in one fixed quasi-random arrangement. Coordinations are Hoppe's effective ones, with their weighted bond lengths. PET-MAD tried each compensating vacancy or guest anion on each site in turn, separately in each stress-free phase. The layered structure is the wurtzite's own cell, relaxed with each column's mean buckling held at zero, so it needn't be a minimum. Two cells' levels are lined up by the mean electrostatic potential at their N atoms. There is no vibrational, surface or interface energy.", "known_errors": ["The checks against measurements give mean differences, for r²SCAN+rVV10 unless another method is named. Our marks were set beforehand. A value's is in brackets, and changes between compositions or stresses have to be within 50% of their size, with 80% going the right way.", "The lattice constant a, against AlScN and GaScN films: 0.8% off on 13 values (mark 1%); the changes are 31% off; 9 of 9 go the right way. This met our marks.", "The ratio c/a, against AlScN, AlBN, GaScN and ZnMgO films: 0.9% off on 20 values (mark 1.5%); the changes are 33% off; 12 of 12 go the right way. This met our marks.", "The HSE06 gap, against AlScN, AlBN, AlYN and ZnMgO films: 12% off on 13 values (mark 10%); the changes are 39% off; 7 of 8 go the right way. This missed our marks.", "The dopant's share past which rock salt is lower than wurtzite, against where it first appears in films: 33% off on 4 values (mark 25%). This missed our marks. It's 49% against 35 to 40% in AlScN, 37% against 58% in ZnMgO, and 19% against 30% in AlCrN.", "Other dopants weren't checked, nor the effects of vacancies or strain.", "VASP's r²SCAN+rVV10 differs by 1% on 7 energies (of 339 meV per formula unit on average).", "In undoped crystals, on 33 energies (of 350 meV per formula unit on average), the differences from the RPA are 3% for r²SCAN+rVV10, 5% for r²SCAN, 9% for PBEsol, 6% for LDA and 4% for HSE06.", "A doped cell's stress-free phases are searched twice, the second time harder. So a lower form may remain.", "Another quasi-random arrangement of the dopants changed 36 energies between phases by 5% on average, and 27 meV per formula unit at most."], "energy_over_the_wurtzite_phase_meV_per_formula_unit": {"layered hexagonal (held flat)": {"r²SCAN+rVV10": 199.6, "r²SCAN": 207.7, "PBEsol": 167.2, "LDA": 166.4, "HSE06": 196.7, "methods_agree_on_the_sign": "yes"}}, "lowest_of_these": {"r²SCAN+rVV10": "wurtzite", "r²SCAN": "wurtzite", "PBEsol": "wurtzite", "LDA": "wurtzite", "HSE06": "wurtzite"}, "changes": {"from": "AlN with Zr on 6.25% of the cation sites and compensating vacancies on 2.08% of the cation sites, as a (0001) film at 0% biaxial strain", "the layered hexagonal (held flat) phase's energy over the wurtzite phase's, in meV per formula unit": {"r²SCAN+rVV10": -128.0, "r²SCAN": -125.9, "PBEsol": -123.2, "LDA": -128.2, "HSE06": -125.9, "methods_agree_on_the_sign": "yes"}, "the wurtzite phase's gap, in eV": {"r²SCAN+rVV10": 0.04, "r²SCAN": 0.04, "PBEsol": 0.06, "LDA": 0.06, "HSE06": 0.04, "methods_agree_on_the_sign": "yes"}, "the wurtzite phase's last filled and first empty levels, in eV": {"HSE06": [-0.04, 0.01]}}, "phases": {"wurtzite": {"search": "PET-MAD relaxed 17 starts, of which 17 kept this phase, and r²SCAN+rVV10 refined 1.", "r²SCAN+rVV10": {"a_A": 3.212, "c_A": 4.883, "c_over_a": 1.52, "mean_u": 0.3946, "least_and_most_buckling_of_a_column_A": [0.28, 0.58], "volume_per_cation_site_A3": 21.81, "by_element": {"Al": {"coordination": 4.0, "bond_A": 1.91, "bader_charge_e": 2.5}, "Zr": {"coordination": 4.0, "bond_A": 2.078, "bader_charge_e": 2.33}, "N": {"coordination": 3.9, "bond_A": 1.916, "bader_charge_e": -2.43}}, "mean_stress_in_the_plane_GPa": 8.0}, "r²SCAN": {"a_A": 3.216, "c_A": 4.893}, "PBEsol": {"a_A": 3.221, "c_A": 4.879}, "LDA": {"a_A": 3.196, "c_A": 4.838}, "gap_eV": {"r²SCAN+rVV10": 2.9, "r²SCAN": 2.91, "PBEsol": 2.49, "LDA": 2.47, "HSE06": 3.75}, "lowest_sites_found": [{"what": "cation vacancy", "bonded_sites": ["N", "N", "N", "N"], "nearest_dopant_A": 3.1}]}, "layered hexagonal (held flat)": {"r²SCAN+rVV10": {"a_A": 3.212, "c_A": 4.334, "c_over_a": 1.349, "mean_u": 0.5, "least_and_most_buckling_of_a_column_A": [0.0, 0.0], "volume_per_cation_site_A3": 19.36, "by_element": {"Al": {"coordination": 4.0, "bond_A": 1.884, "bader_charge_e": 2.53}, "Zr": {"coordination": 4.5, "bond_A": 2.053, "bader_charge_e": 2.32}, "N": {"coordination": 3.9, "bond_A": 1.892, "bader_charge_e": -2.46}}, "mean_stress_in_the_plane_GPa": -16.5}, "r²SCAN": {"a_A": 3.216, "c_A": 4.345}, "PBEsol": {"a_A": 3.221, "c_A": 4.333}, "LDA": {"a_A": 3.196, "c_A": 4.29}, "gap_eV": {"r²SCAN+rVV10": 2.91, "r²SCAN": 2.93, "PBEsol": 2.46, "LDA": 2.45, "HSE06": 3.69}, "last_filled_and_first_empty_levels'_shifts_from_the_wurtzite_phase_eV": {"HSE06": [0.21, 0.14]}}}, "r²SCAN+rVV10_structure_of_the_wurtzite_phase": {"cell_A": [[9.636, 0.0, 0.0], [0.0, 11.127, 0.0], [0.0, 0.0, 9.766]], "fractional_positions": {"Al": "0.0012 0.0033 0.0014; 0.1638 0.2536 0.0002; 0.0011 0.1667 0.2511; 0.1641 0.4182 0.2500; 0.9954 0.0005 0.5019; 0.1631 0.2564 0.5030; 0.9993 0.1684 0.7528; 0.1619 0.4199 0.7562; 0.9960 0.4987 0.0009; 0.1657 0.7473 0.0007; 0.0037 0.6651 0.2521; 0.1599 0.9124 0.2449; 0.9985 0.4989 0.5018; 0.1620 0.7454 0.5024; 0.9999 0.6658 0.7502; 0.1624 0.9157 0.7561; 0.3304 0.0008 0.0055; 0.4994 0.2484 0.0039; 0.3297 0.1720 0.2454; 0.4972 0.4108 0.2550; 0.5031 0.2491 0.4988; 0.3304 0.1653 0.7580; 0.3313 0.4996 0.0045; 0.4927 0.7563 0.9935; 0.3287 0.6672 0.2522; 0.5030 0.9161 0.2458; 0.3284 0.5023 0.4981; 0.5067 0.7442 0.5028; 0.3293 0.6708 0.7507; 0.5024 0.9160 0.7542; 0.6683 0.0006 0.0000; 0.8353 0.2516 0.0000; 0.6684 0.1651 0.2494; 0.8362 0.4089 0.2489; 0.6726 0.9989 0.5013; 0.8342 0.2492 0.5019; 0.6700 0.1617 0.7531; 0.8391 0.4179 0.7582; 0.8424 0.7584 0.9946; 0.8372 0.9191 0.2507; 0.6746 0.5024 0.4873; 0.8322 0.7496 0.5016; 0.6733 0.6695 0.7666; 0.8358 0.9177 0.7511", "Zr": "0.3317 0.9992 0.4878; 0.5036 0.4182 0.7465; 0.6679 0.6569 0.2069", "N": "0.0012 0.0022 0.1958; 0.1644 0.2525 0.1954; 0.0024 0.1658 0.4471; 0.1646 0.4188 0.4446; 0.0015 0.0015 0.6958; 0.1677 0.2520 0.6982; 0.0030 0.1648 0.9459; 0.1662 0.4198 0.9496; 0.9986 0.5009 0.1972; 0.1661 0.7477 0.1953; 0.9981 0.6647 0.4469; 0.1516 0.9085 0.4407; 0.0019 0.5017 0.6945; 0.1647 0.7532 0.6959; 0.0017 0.6673 0.9437; 0.1665 0.9155 0.9509; 0.3307 0.0007 0.2078; 0.4992 0.2458 0.1991; 0.3307 0.1802 0.4415; 0.4978 0.4163 0.4586; 0.3307 0.9979 0.7008; 0.4999 0.2332 0.6925; 0.3296 0.1639 0.9518; 0.4756 0.4043 0.9455; 0.3335 0.5006 0.2014; 0.4822 0.7559 0.1894; 0.3332 0.6695 0.4470; 0.5135 0.9095 0.4421; 0.3198 0.5085 0.6919; 0.5012 0.7495 0.6996; 0.3312 0.6668 0.9443; 0.4959 0.9232 0.9478; 0.6683 0.9978 0.1948; 0.8353 0.2439 0.1964; 0.6672 0.1642 0.4447; 0.8393 0.4117 0.4462; 0.6679 0.9969 0.6959; 0.8319 0.2478 0.6952; 0.6661 0.1658 0.9472; 0.8541 0.4052 0.9425; 0.6658 0.4809 0.2264; 0.8524 0.7578 0.1909; 0.6697 0.6694 0.4402; 0.8345 0.9167 0.4456; 0.6843 0.5108 0.6905; 0.8357 0.7529 0.6980; 0.6679 0.6917 0.9605; 0.8375 0.9235 0.9443"}}, "run_times": ["one phase's search with PET-MAD, and its r²SCAN+rVV10 relaxations in our DFT code, 2 runs (95 atoms): 582 to 1,042 s each on 4 vCPUs (AMD EPYC).", "one phase's r²SCAN+rVV10 relaxations in our DFT code as a clamped film, with starts and steps from PET-MAD (95 atoms): 189 s on 8 vCPUs (Intel Xeon).", "one route's r²SCAN+rVV10 relaxations and elastic bands in our DFT code, with starts and steps from PET-MAD (95 atoms): 485 s on 8 vCPUs (AMD EPYC 9755).", "r²SCAN+rVV10 single points in our DFT code, with a search for lower electronic states and Bader charges (95 atoms): 335 s on 8 vCPUs (AMD EPYC 9755).", "the phases, bands and saddle relaxed again in r²SCAN, in our DFT code, with steps from PET-MAD (95 atoms): 473 s on 8 vCPUs (AMD EPYC 9755).", "r²SCAN single points in our DFT code, with a search for lower electronic states (95 atoms): 147 s on 8 vCPUs (AMD EPYC 9755).", "the phases, bands and saddle relaxed again in PBEsol, in our DFT code, with steps from PET-MAD (95 atoms): 298 s on 8 vCPUs (AMD EPYC 9755).", "PBEsol single points in our DFT code, with a search for lower electronic states (95 atoms): 35 s on 8 vCPUs (AMD EPYC 9755).", "the phases, bands and saddle relaxed again in LDA, in our DFT code, with steps from PET-MAD (95 atoms): 251 s on 8 vCPUs (AMD EPYC 9755).", "LDA single points in our DFT code, with a search for lower electronic states (95 atoms): 33 s on 8 vCPUs (AMD EPYC 9755).", "HSE06 single points in our DFT code, with a search for lower electronic states (95 atoms): 22 s on one H100."]}